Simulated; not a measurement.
{"formula": "Cs2LaNpSe4", "space_group": "P-3m1", "property": "refractive index and optical absorption", "method": {"name": "r²SCAN+rVV10 by independent particles, moved to HSE06's gap, without excitons, local fields, phonons or spin–orbit coupling", "program": "dft", "known_error": "We have no test on magnets, and in our tests on 54 other crystals with direct gaps over 1.2 eV, it missed the refractive index measured below the gap by 3% on average."}, "notes": ["Spin–orbit coupling, which is left out, splits a partly filled f shell, and may change the gap and this spectrum markedly.", "The onsets share the error of HSE06's gap. We have no test on such magnets, and in our tests on four magnetic dioxides of actinides HSE06 missed the measured gap by 0.3 eV on average.", "The remaining notes are on the crystal's structure and ground state.", "A partly filled 5f shell has several states in r²SCAN, and a calculation can end in one that is up to 0.1 eV per atom above the lowest, with another gap and another ranking of the magnetic orders.", "The ground state's moments on neptunium are the spins alone, without the orbital moments that spin–orbit coupling brings. The real moments on neptunium, and their order, may be quite different, or they may vanish.", "r²SCAN puts the filled 5f levels of neptunium too high and the empty ones too low, so the real gap may be much wider than r²SCAN's.", "With spin–orbit coupling a gap in r²SCAN+rVV10 is usually too narrow, so it needn't be nearer the real one than the gap without.", "r²SCAN+rVV10 can choose the wrong magnetic order, or give one to a crystal that really has none."], "caution": "The crystal's structure or ground state is in some doubt; see the notes after the results.", "values": {"refractive_index_at_long_wavelengths": 2.32, "electronic_permittivity": 5.36, "refractive_index_at_589_nm": 2.55, "refractive_index_at_589_nm_by_polarisation": {"across c": 2.69, "along c": 2.29}, "birefringence_at_long_wavelengths": 0.216, "birefringence_at_589_nm": 0.4, "abbe_number": null, "onset_of_direct_absorption_at_1_per_μm_eV": 1.76, "onset_above_band_gap_eV": 0.45, "onset_of_direct_absorption_at_10_per_μm_eV": 2.29, "direct_absorption_at_589_nm_per_μm": 5.7, "efficiency_of_an_ideal_solar_cell_0.5_μm_thick_by_direct_absorption_percent": 18.9}, "structure": {"cell": {"a": 4.4, "c": 16.599}, "sites": [["Cs", "2d", "1/3", "2/3", 0.2524], ["La", "1a", 0, 0, 0], ["Np", "1b", 0, 0, 0.5], ["Se", "2d", "1/3", "2/3", 0.5934], ["Se", "2d", "1/3", "2/3", 0.9015]], "relaxed_in": "r²SCAN+rVV10", "starting_structure": "a calculated one from the Open Quantum Materials Database"}, "ground_state": {"method": "r²SCAN+rVV10", "program": "dft", "energy_above_hull_meV_per_atom": 1, "magnetic_order": "ferromagnetic", "kind_of_order_is_decided_in_this_method": false}, "notes_on_the_results": {"notes": ["Every transition is moved up by 0.87 eV, which makes the least direct gap 1.76 eV, as in HSE06. The band gap in HSE06 is 1.32 eV, and without phonons nothing is absorbed between the two.", "The transition across r²SCAN+rVV10's least direct gap, at M, is weak: its Kane energy 2|p|²/m is 0.57 eV, as a mean over polarisations (0.85 across c and 0.00 along c). The first transition at that point whose mean Kane energy is 1 eV or more lies 1.95 eV higher.", "Some polarisation reaches 1 per μm at 1.76 eV, and at 2.44 eV all of them do, a spread of 0.68 eV. By axis, it is first reached at 1.76 eV across c and 2.44 eV along c.", "Up to 9 eV, the mean ε₂, smoothed by 0.1 eV, has peaks of 2.1 at 2.4 eV, 2.0 at 2.8 eV, 5.9 at 5.0 eV and 7.9 at 7.7 eV.", "Light of 589 nm lies above the direct gap, so the index there is the real part of a complex one, which we haven't tested and which can change fast with the wavelength. The mean index doesn't rise from 656 nm to 486, where it is 2.63 and 2.31, so it has no Abbe number.", "Sunlight (AM1.5G) offers 35.5 mA/cm² above the band gap of 1.32 eV, of which a film 500 nm thick on a mirror, with no reflection at its front, absorbs 20.3 by direct transitions. With only the radiative loss of a perfect absorber with that gap, a film's efficiency would be 18.9%. With so indirect a gap a real film also absorbs with a phonon's help, as silicon does, and could be far more efficient.", "In a magnet one shift for all transitions is crude, and those within an ion's own shell, which colour many such crystals, are missing. With Np, spin–orbit coupling could lower the edge by anything from almost nothing to about 1.2 eV, and no value from this spectrum is corrected for that. If p, d or f levels of Np form a band edge, spin–orbit coupling mixes them, which can brighten a weak or forbidden transition, though not one that parity forbids, and can shrink the spread between polarisations. r²SCAN+rVV10 misplaces the f levels of La and Np, so the transitions from or to them are unreliable.", "The remaining notes are on the crystal's structure and ground state.", "The magnetic order is undecided, since the lowest states are too close to rank with confidence."]}, "run_times": {"this_property": ["HSE06 single point with band energies, 2 runs (8 atoms, 36 k-points, bands at 2 k-points, spin-polarised): 2.1 to 2.2 min each on 16 vCPUs (Intel Xeon).", "PBEsol+U single point, 2 runs (8 atoms, 16 k-points, spin-polarised): 10 to 16 s each on 4 vCPUs (Intel Xeon).", "PBEsol+U search for the lowest filling of the orbitals (8 atoms, 16 k-points, spin-polarised, light settings): 34 s on 4 vCPUs (Intel Xeon).", "r²SCAN+rVV10 single point with independent-particle optics, 2 runs (8 atoms, 288 k-points, spin-polarised): 37 s (1 k-point for the optics, 38 empty bands) and 2.5 min (72 empty bands, k·p interpolation between the k-points) on 16 vCPUs.", "Together these used 2.1 vCPU-hours."]}}